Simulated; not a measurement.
{"formula": "AuSn", "space_group": "P6_3/mmc", "property": "Bader charges", "method": {"name": "r²SCAN, with Bader's analysis of the density", "program": "our DFT code", "known_error": "In our tests on over 100 crystals, our DFT code's and VASP's mean charges of an element differed by 0.01 e in the median, and by about 0.3 e at most, in perchlorates, where our DFT code's match a calculation with all the electrons."}, "notes": ["A Bader charge is not an oxidation state: in a salt it's usually smaller, and in an alloy it also counts how the atoms share the space.", "Our own script averages the atoms' charges, and gives any maximum of the density on a bond between two like atoms of a non-metal or metalloid to those atoms.", "Electrons between the atoms, as in an electride, count as an atom's unless the density has a maximum there.", "The values leave out spin–orbit coupling."], "values": {"mean_charges_e": {"Au": -0.68, "Sn": 0.68}, "mean_basin_volumes_Å3": {"Au": 23.7, "Sn": 22.3}}, "structure": {"cell": {"a": 4.355, "c": 5.602}, "sites": [["Au", "2a", 0, 0, 0], ["Sn", "2c", "1/3", "2/3", 0.25]], "relaxed_in": "r²SCAN", "starting_structure": "a measured one from the Crystallography Open Database"}, "ground_state": {"method": "r²SCAN", "program": "our DFT code", "energy_above_hull_meV_per_atom": 0, "magnetic_order": "none"}, "run_times": {"this_property": ["Our DFT code, r²SCAN single point with Bader charges (4 atoms, 2,700 k-points): 9 s on 4 vCPUs (AMD EPYC)."]}}